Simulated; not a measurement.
{"material": "amorphous Zr₀.₆Zn₀.₄O₁.₆ on GaN", "family": "amorphous insulators on GaN and silicon carbide", "design": {"channel": "GaN", "host": "Zr", "guest": "Zn", "share": 0.4, "nitrogen": 0}, "what": "one cell of amorphous Zr₀.₆Zn₀.₄O₁.₆", "formula": "Zn17Zr25O67", "method": "Quenched from the melt with the learned potential PET-MAD, which also gave the vibrations, and relaxed with its cell in r²SCAN (our DFT code). The gap with vibrations is from one snapshot, so its difference from the gap at rest is noisy. A gap is at Γ. It passes over one filled level for every 20 anions, and up to as many empty ones that are spread over fewer than ten atoms. The optical permittivity is from r²SCAN in VASP.", "check_against_measurements": {"summary": "Barriers for holes were compared with 18 photoemission values from three groups, mostly of simple oxides on GaN. A change of insulator within one group's values was 0.63 eV off, against 1.03 eV for predicting no change, but among the metal oxides alone it was hardly better than predicting no change. Barriers for electrons failed the same check (1.6 eV off, no better than no change), and oxynitrides, the interface's own dipole and the other properties are unchecked.", "properties": {"barrier for holes": {"bar": "missed, with an error in a change of 0.63 eV, where 0.5 was allowed and predicting no change gives 1.03", "least_change_taken_as_resolved": "0.65 eV"}}, "failed": {"barrier for electrons": "an error in a change of 1.63 eV, against a bar of 0.50 and 1.60 for predicting no change"}}, "known_limit": "Against 12 measured cases on GaN and SiC, ten of this method's conduction edges were within about 0.8 eV, as often high as low. MgO's was about 3 eV too low, and that of an oxide of Al and Ti 1.5 eV too high. So a change in the barrier for electrons between insulators was no better than predicting none.", "caveats": ["By our own rule, a cell is partly crystallised if its cations' strongest Bragg peak is over half a perfect crystal's. Glassy ones have 0.15 to 0.4 of it, and some lie between.", "The hybrid's gaps of these glasses can miss those of real films by about 2 eV either way. Silica's is 9.9 eV against a measured 8.9 (Afanas'ev and Stesmans, 2000), and MgO's barriers on GaN are 2.3 eV for holes and 0.1 for electrons, against a measured 1.2 and 2.8 (Supardan and colleagues, 2019)."], "quench_ps": 14.7, "partly_crystallised": false, "density_g_cm3": 5.487, "optical_permittivity_zz": 4.475, "gap_ev": {"r2scan": 3.633, "hse06": 4.779, "dielectric_dependent_pbe0": 5.277, "dielectric_dependent_pbe0_with_vibrations": 4.999}, "cations": {"Zn": {"anions_around": 4.235, "median_bond_angstrom": 2.003}, "Zr": {"anions_around": 6.44, "median_bond_angstrom": 2.141}}, "largest_force_left_ev_angstrom": 0.052, "structure_from_learned_potential": {"lattice_angstrom": [[11.071, 0.0, 0.0], [0.0, 11.071, 0.0], [0.0, 0.0, 11.071]], "sites_fractional": [["Zr", 0.2825, 0.4657, 0.5782], ["O", 0.5656, 0.52, 0.9004], ["O", 0.7845, 0.2188, 0.1141], ["Zr", 0.0955, 0.6518, 0.3071], ["Zn", 0.36, 0.7406, 0.5163], ["Zr", 0.5384, 0.5535, 0.7061], ["O", 0.6147, 0.3783, 0.1145], ["Zr", 0.396, 0.735, 0.224], ["Zn", 0.5353, 0.5595, 0.4012], ["O", 0.9787, 0.3411, 0.8023], ["Zn", 0.0304, 0.4005, 0.4008], ["O", 0.0743, 0.7959, 0.4402], ["Zr", 0.0581, 0.6815, 0.5914], ["Zn", 0.4318, 0.8713, 0.7838], ["Zn", 0.4059, 0.0012, 0.5183], ["Zn", 0.0146, 0.1352, 0.2452], ["Zr", 0.9011, 0.8842, 0.4163], ["Zr", 0.1373, 0.9604, 0.8251], ["Zn", 0.8735, 0.0116, 0.6918], ["O", 0.195, 0.1322, 0.2039], ["O", 0.9739, 0.581, 0.4472], ["O", 0.7762, 0.347, 0.913], ["O", 0.7055, 0.4418, 0.6841], ["Zr", 0.7644, 0.351, 0.2389], ["O", 0.1993, 0.6115, 0.479], ["O", 0.5347, 0.9002, 0.9453], ["Zn", 0.178, 0.92, 0.3704], ["O", 0.8075, 0.1705, 0.6604], ["O", 0.6734, 0.6657, 0.0807], ["O", 0.2678, 0.0565, 0.4138], ["O", 0.1774, 0.0432, 0.6736], ["O", 0.7217, 0.1232, 0.903], ["O", 0.8491, 0.4795, 0.1368], ["O", 0.2895, 0.55, 0.8806], ["Zr", 0.7244, 0.5086, 0.9988], ["O", 0.3978, 0.6756, 0.045], ["O", 0.2754, 0.8306, 0.8642], ["O", 0.5668, 0.7454, 0.294], ["O", 0.0511, 0.7835, 0.7702], ["Zn", 0.548, 0.7256, 0.9645], ["O", 0.463, 0.4247, 0.501], ["O", 0.8254, 0.603, 0.8794], ["O", 0.5524, 0.7188, 0.7828], ["Zr", 0.5154, 0.2537, 0.4635], ["Zr", 0.9079, 0.1932, 0.955], ["O", 0.9687, 0.0542, 0.8379], ["O", 0.0171, 0.1375, 0.4808], ["Zr", 0.2178, 0.6936, 0.9802], ["O", 0.5186, 0.0654, 0.3965], ["Zn", 0.6903, 0.9495, 0.8977], ["O", 0.4039, 0.0552, 0.8068], ["O", 0.3914, 0.5683, 0.3023], ["Zn", 0.0216, 0.4663, 0.0979], ["O", 0.1046, 0.4774, 0.2527], ["O", 0.4164, 0.4179, 0.7377], ["Zr", 0.7355, 0.7014, 0.2508], ["O", 0.0882, 0.8478, 0.0173], ["O", 0.8321, 0.8513, 0.961], ["O", 0.3836, 0.6173, 0.6248], ["O", 0.624, 0.6326, 0.554], ["O", 0.0816, 0.5564, 0.9614], ["O", 0.2157, 0.3086, 0.6753], ["Zn", 0.4, 0.0065, 0.9831], ["O", 0.2066, 0.7042, 0.1718], ["O", 0.7411, 0.8828, 0.7357], ["O", 0.7965, 0.7362, 0.43], ["O", 0.3506, 0.9286, 0.1545], ["O", 0.7941, 0.0361, 0.4247], ["Zr", 0.1342, 0.4232, 0.8323], ["Zr", 0.6096, 0.2035, 0.0442], ["Zr", 0.9305, 0.8862, 0.1108], ["Zr", 0.6884, 0.267, 0.7637], ["O", 0.4597, 0.8684, 0.6058], ["O", 0.9445, 0.7216, 0.2205], ["Zn", 0.6221, 0.8001, 0.6315], ["Zr", 0.3912, 0.2211, 0.748], ["O", 0.5282, 0.2741, 0.8852], ["Zn", 0.8688, 0.4687, 0.7662], ["O", 0.879, 0.3862, 0.5137], ["Zn", 0.3037, 0.4148, 0.2828], ["O", 0.6876, 0.2682, 0.3922], ["O", 0.9556, 0.0676, 0.083], ["O", 0.2039, 0.0676, 0.9603], ["Zn", 0.6715, 0.0147, 0.3027], ["Zr", 0.1831, 0.1745, 0.5409], ["O", 0.4076, 0.2661, 0.3131], ["Zr", 0.796, 0.5533, 0.5115], ["O", 0.9258, 0.2746, 0.3045], ["O", 0.5798, 0.0788, 0.1743], ["O", 0.5623, 0.2244, 0.6479], ["O", 0.0276, 0.9559, 0.2761], ["O", 0.1987, 0.3528, 0.4446], ["O", 0.0532, 0.2993, 0.0252], ["O", 0.71, 0.5232, 0.34], ["Zr", 0.8723, 0.7636, 0.8013], ["O", 0.7809, 0.8853, 0.2338], ["O", 0.3094, 0.3956, 0.1024], ["O", 0.888, 0.6293, 0.6596], ["Zr", 0.4078, 0.4385, 0.9496], ["Zr", 0.8502, 0.2059, 0.4838], ["Zn", 0.1823, 0.9653, 0.1128], ["O", 0.4076, 0.1679, 0.0717], ["O", 0.3712, 0.1772, 0.5667], ["O", 0.2788, 0.3056, 0.8899], ["Zr", 0.2265, 0.2343, 0.0567], ["O", 0.3231, 0.8181, 0.3729], ["O", 0.9281, 0.8774, 0.5949], ["O", 0.1315, 0.5348, 0.6859], ["Zr", 0.3985, 0.0919, 0.2517]]}, "structure_after_r2scan": {"lattice_angstrom": [[11.13, 0.266, -0.057], [0.266, 10.63, -0.45], [-0.057, -0.45, 11.444]], "sites_fractional": [["Zr", 0.2785, 0.4607, 0.5806], ["O", 0.5688, 0.5162, 0.91], ["O", 0.763, 0.2034, 0.1114], ["Zr", 0.1001, 0.6322, 0.2972], ["Zn", 0.3591, 0.7125, 0.5084], ["Zr", 0.5392, 0.5407, 0.7176], ["O", 0.574, 0.3505, 0.1397], ["Zr", 0.4174, 0.7436, 0.2364], ["Zn", 0.5527, 0.5395, 0.4326], ["O", 0.992, 0.3703, 0.7788], ["Zn", 0.0338, 0.3907, 0.3748], ["O", 0.082, 0.7913, 0.4249], ["Zr", 0.0655, 0.6962, 0.5791], ["Zn", 0.3818, 0.7885, 0.7559], ["Zn", 0.3977, 0.9777, 0.5035], ["Zn", 0.0161, 0.1393, 0.2608], ["Zr", 0.9081, 0.9043, 0.41], ["Zr", 0.1539, 0.978, 0.8196], ["Zn", 0.943, 0.0454, 0.6719], ["O", 0.1863, 0.1612, 0.2074], ["O", 0.9861, 0.5705, 0.4362], ["O", 0.7925, 0.3351, 0.9178], ["O", 0.6938, 0.4271, 0.7272], ["Zr", 0.736, 0.3494, 0.2315], ["O", 0.215, 0.6027, 0.4723], ["O", 0.5463, 0.9543, 0.9719], ["Zn", 0.1889, 0.9044, 0.3451], ["O", 0.8181, 0.1789, 0.6552], ["O", 0.6867, 0.684, 0.0618], ["O", 0.2542, 0.0601, 0.4063], ["O", 0.1283, 0.0568, 0.6641], ["O", 0.7244, 0.1116, 0.8996], ["O", 0.8166, 0.4875, 0.1289], ["O", 0.2984, 0.5616, 0.8882], ["Zr", 0.7424, 0.5211, 0.9587], ["O", 0.4153, 0.6896, 0.0601], ["O", 0.2848, 0.8384, 0.8892], ["O", 0.5888, 0.7859, 0.2721], ["O", 0.0709, 0.8028, 0.7523], ["Zn", 0.5465, 0.7602, 0.9778], ["O", 0.471, 0.4251, 0.5313], ["O", 0.8425, 0.6109, 0.8549], ["O", 0.5454, 0.7218, 0.8022], ["Zr", 0.5167, 0.2346, 0.4785], ["Zr", 0.9001, 0.1773, 0.974], ["O", 0.9732, 0.0487, 0.8449], ["O", 0.0014, 0.1325, 0.4654], ["Zr", 0.2291, 0.6952, 0.0082], ["O", 0.5055, 0.0523, 0.3984], ["Zn", 0.6918, 0.9337, 0.8853], ["O", 0.3328, 0.05, 0.7924], ["O", 0.4416, 0.5757, 0.3125], ["Zn", 0.9945, 0.4812, 0.0889], ["O", 0.0952, 0.4526, 0.2296], ["O", 0.4206, 0.4121, 0.7514], ["Zr", 0.7524, 0.688, 0.2284], ["O", 0.0978, 0.8386, 0.0314], ["O", 0.8433, 0.8588, 0.9585], ["O", 0.3771, 0.6267, 0.647], ["O", 0.6349, 0.625, 0.5727], ["O", 0.0918, 0.5616, 0.9772], ["O", 0.2237, 0.3125, 0.6811], ["Zn", 0.3769, 0.0065, 0.9533], ["O", 0.2254, 0.6901, 0.1936], ["O", 0.7447, 0.8643, 0.7328], ["O", 0.8097, 0.7469, 0.4075], ["O", 0.3262, 0.9229, 0.1851], ["O", 0.7751, 0.0423, 0.423], ["Zr", 0.1386, 0.4405, 0.8249], ["Zr", 0.5894, 0.1603, 0.0472], ["Zr", 0.9348, 0.8777, 0.1114], ["Zr", 0.6894, 0.244, 0.776], ["O", 0.4468, 0.8602, 0.6138], ["O", 0.9526, 0.695, 0.1991], ["Zn", 0.607, 0.8046, 0.6534], ["Zr", 0.3845, 0.2159, 0.7464], ["O", 0.518, 0.2519, 0.8927], ["Zn", 0.8677, 0.4605, 0.7101], ["O", 0.8485, 0.406, 0.5359], ["Zn", 0.4255, 0.4088, 0.2357], ["O", 0.6715, 0.281, 0.3921], ["O", 0.9608, 0.0654, 0.0989], ["O", 0.1888, 0.0809, 0.9734], ["Zn", 0.6495, 0.9723, 0.3033], ["Zr", 0.1724, 0.1736, 0.5366], ["O", 0.4077, 0.274, 0.3365], ["Zr", 0.8065, 0.5855, 0.4937], ["O", 0.9028, 0.2844, 0.3117], ["O", 0.5647, 0.0752, 0.1926], ["O", 0.5618, 0.1995, 0.6556], ["O", 0.0304, 0.95, 0.2741], ["O", 0.168, 0.3469, 0.4697], ["O", 0.034, 0.3013, 0.0202], ["O", 0.7095, 0.5319, 0.3355], ["Zr", 0.8924, 0.7788, 0.7956], ["O", 0.797, 0.8815, 0.2278], ["O", 0.3216, 0.4162, 0.1008], ["O", 0.9012, 0.6466, 0.6439], ["Zr", 0.4153, 0.4338, 0.9498], ["Zr", 0.8338, 0.2184, 0.4797], ["Zn", 0.1735, 0.9863, 0.1112], ["O", 0.3894, 0.1602, 0.0793], ["O", 0.3631, 0.1702, 0.5682], ["O", 0.2704, 0.3093, 0.8977], ["Zr", 0.2113, 0.2651, 0.0674], ["O", 0.3445, 0.8232, 0.3919], ["O", 0.9378, 0.8838, 0.581], ["O", 0.1437, 0.5532, 0.6815], ["Zr", 0.3846, 0.0979, 0.2531]]}, "run_times": ["r²SCAN and HSE06 on the channel's crystal in our DFT code (4 atoms): 11 s on 16 vCPUs (Intel Xeon).", "melt, quench and vibrations of the glass with PET-MAD, 6 runs (109 atoms): 2,096 to 2,521 s each on 4 vCPUs (AMD EPYC).", "r²SCAN relaxation of the glass in our DFT code, 6 runs (109 atoms): 171 to 1,187 s each on 16 vCPUs (AMD EPYC, Intel Xeon).", "levels of the glass in our DFT code, once with HSE06 and twice with dielectric-dependent PBE0, 6 runs (109 atoms): 314 to 492 s each on 16 vCPUs (AMD EPYC, Intel Xeon).", "melt and quench of the insulator on the channel with PET-MAD, 10 runs (294 atoms): 824 to 2,091 s each on 16 vCPUs (AMD EPYC, Intel Xeon).", "r²SCAN relaxation of the stack in our DFT code, 10 runs (384 atoms): 339 to 1,074 s each on 16 vCPUs (AMD EPYC, Intel Xeon)."]}